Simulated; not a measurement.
{"formula": "Ni6OF11", "space_group": "Amm2", "property": "relaxed structure and formation energy", "method": {"name": "r²SCAN+U (U = 2.4 eV on Ni)", "program": "dft", "known_error": "On oxides and halides with a U in our tests, it missed measured formation enthalpies by 0.03 eV per atom and volumes by 1% on average. Its competing phases and elements may have used any of our builds. Put on one zero, their energies agreed within 0.13 meV per atom in nine of ten, but about one magnetic run in fifty ended in another state."}, "notes": ["A learned potential took the relaxation's first steps, and DFT finished it. No distortion of lower symmetry was looked for, except any that an order of spins or orbitals brings, so the crystal may be unstable against one.", "The hull is built from a list of measured and predicted phases of these elements, in the same method. Most of those were relaxed by a learned potential and then loosely by DFT, which in a few left the potential's cell as it was.", "The energies of the metals with a U, and of O₂, F₂ and Cl₂, each have a shift that is fitted to measured formation enthalpies.", "In our tests on fluorides of Cr and Co, the method favoured the metal's higher valence by about 0.2 eV per metal atom, which bears on the energy above the hull.", "A label such as Ni1 counts that element's sites, in the structure's order.", "The formation energy is relative to Ni's fitted energy, O₂'s fitted energy and F₂'s fitted energy.", "In our tests on five chlorides and bromides, the gap in r²SCAN with a U was up to 1.5 eV too narrow. We have tested no fluoride, whose gap may be several eV too narrow.", "r²SCAN+U can choose the wrong magnetic order, or give one to a crystal that really has none."], "caution": "Some of these results are doubtful; see the notes after them.", "values": {"formation_energy_eV_per_atom": -2.149, "energy_above_hull_meV_per_atom": 37, "band_gap_eV": 1.04, "density_g_per_cm3": 4.8, "volume_Å3_per_atom": 11.09, "magnetic_order": "ferrimagnetic", "kind_of_order_is_decided_in_this_method": true, "net_moment_μB_per_formula_unit": 5.0, "dimensions_of_bonding": 3, "is_polar": true, "nearest_neighbours_Å": {"Ni–O": 1.93, "Ni–F": 1.98}, "neighbours": {"Ni1": "1 O at 1.93 Å and 5 F at 2.02 Å [NiOF₅ octahedron, angles 81 to 99°]", "Ni2": "2 O at 1.96 Å and 4 F (2 at 2.02 and 2 at 2.06 Å) [NiO₂F₄ octahedron, angles 80 to 103°]", "Ni3 and Ni4": "6 F at 1.98 to 2.01 Å [NiF₆ octahedron, angles 80 to 100°]", "O": "3 Ni (1 at 1.93 and 2 at 1.96 Å)", "F1": "3 Ni (1 at 2.02 and 2 at 2.06 Å)", "F2, F3, F4, F5 and F6": "3 Ni at 1.98 to 2.02 Å"}, "shortest_distances_of_other_pairs_Å": {"Ni–Ni": 3.07}, "lowest_mixture_of_other_formulas": [{"formula": "NiF2", "space_group": "P4_2/mnm", "share_of_atoms": 0.917, "formation_energy_eV_per_atom": -2.309, "structure_is_from": "the Materials Project"}, {"formula": "Ni7O8", "space_group": "Fm-3m", "share_of_atoms": 0.059, "formation_energy_eV_per_atom": -1.166, "structure_is_from": "our own calculations"}, {"formula": "O2", "share_of_atoms": 0.024}], "energy_above_that_mixture_meV_per_atom": 37}, "structure": {"cell": {"a": 3.066, "b": 19.858, "c": 6.556}, "sites": [["Ni", "2a", 0, 0, 0], ["Ni", "2b", 0.5, 0, 0.4822], ["Ni", "4d", 0, 0.1671, 0.4958], ["Ni", "4e", 0.5, 0.1667, 0.9949], ["O", "2a", 0, 0, 0.295], ["F", "2a", 0, 0, 0.6912], ["F", "4d", 0, 0.1659, 0.1926], ["F", "4d", 0, 0.1677, 0.7982], ["F", "4e", 0.5, 0.0661, 0.9903], ["F", "4e", 0.5, 0.1015, 0.4955], ["F", "4e", 0.5, 0.2327, 0.4957]], "relaxed_in": "r²SCAN+U (U = 2.4 eV on Ni)", "before_relaxation": {"source": "a calculated one from the Materials Project", "space_group": "Amm2", "cell": {"a": 3.089, "b": 20.006, "c": 6.626}, "sites": [["Ni", "2a", 0, 0, 0], ["Ni", "2b", 0.5, 0, 0.4887], ["Ni", "4d", 0, 0.167, 0.4971], ["Ni", "4e", 0.5, 0.1666, 0.9963], ["O", "2a", 0, 0, 0.303], ["F", "2a", 0, 0, 0.6938], ["F", "4d", 0, 0.1666, 0.1933], ["F", "4d", 0, 0.167, 0.8001], ["F", "4e", 0.5, 0.066, 0.9962], ["F", "4e", 0.5, 0.1016, 0.4964], ["F", "4e", 0.5, 0.2323, 0.4965]]}}, "notes_on_the_results": {"notes": ["Through its 1 O and 5 F, Ni1 shares edges with 2 Ni, and corners with 8 Ni (Ni–O/F–Ni 129 to 132°). Through its 2 O and 4 F, Ni2 shares edges with 2 Ni, and corners with 8 Ni (Ni–O/F–Ni 129 to 132°). Through their 6 F, Ni3 and Ni4 each share edges with 2 Ni, and corners with 8 Ni (Ni–F–Ni 130°).", "Another structure of this formula, one from the Materials Project in space group Pm, lies 2 meV per atom below the crystal, which counts as a tie, and has nearly the same volume.", "Occupations of the d shells' natural orbitals, out of 1 for each spin, with U = 2.4 eV on Ni: Ni1, majority 1.00 × 5 and minority 1.00 × 2, 0.92, 0.14, 0.10; Ni2, majority 1.00 × 5 and minority 1.00, 0.95, 0.94, 0.16, 0.12; Ni3, majority 1.00 × 5 and minority 1.00 × 3, 0.10 × 2; Ni4, majority 1.00 × 5 and minority 1.00 × 3, 0.10 × 2.", "Whether the band gap is direct is left open, since the calculated cell is nearly 3 copies of a smaller one, whose bands it folds together."]}, "run_times": {"relaxation_and_ground_state": ["The learned potential PET-OMat, first guess at the structure, which DFT may not use (18 atoms): 8 s on 4 vCPUs (AMD EPYC).", "r²SCAN+U single point, 37 runs: from 5 s (18 atoms, 35 k-points, light settings) to 20 s (36 atoms, 15 k-points, spin-polarised, light settings) on 4 vCPUs (AMD EPYC), summing to 6.5 min.", "r²SCAN+U single point, 8 runs (spin-polarised): from 13 s (36 atoms, 18 k-points, light settings) to 58 s (36 atoms, 96 k-points) on 16 vCPUs (Intel Xeon), summing to 3.0 min.", "r²SCAN+U relaxation, 4 runs (spin-polarised): from 16 s (18 atoms, 48 k-points, 5 steps) to 77 s (36 atoms, 96 k-points, 4 steps) on 16 vCPUs (Intel Xeon), summing to 2.6 min.", "r²SCAN+U single point with band energies, 3 runs (18 atoms, 192 k-points, spin-polarised): from 31 s (bands at 66 k-points) to 36 s (bands at 26 k-points) on 16 vCPUs (Intel Xeon), summing to 1.7 min.", "Together these used 2.4 vCPU-hours."]}}